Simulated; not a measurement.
{"material": "amorphous Si₈₀Ca₂₀ oxide", "nominal_atomic_percent": {"Ca": 7.14, "O": 64.29, "Si": 28.57}, "how_its_cells_were_made": "The learned potential PET-MAD-S 1.6 cooled 6 melts of about 98 atoms (starting temperature 3800 to 4400 K) at 83 to 96 K/ps, with its pressure corrected to DFT's, to 45% of their starting temperature, and then to 300 K in a few ps. VASP, in r²SCAN+rVV10 without spin, then relaxed each glass's atoms and volume at 0 K. Springs kept the hot anions from pairing. So fast a quench leaves more disorder than a real glass has, and the composition may really crystallise or unmix.", "cell": "Number 6 of 6. One cell's values scatter about the glass's.", "atoms_in_the_cell": {"Ca": 7, "O": 63, "Si": 28}, "structure": {"method": "A learned potential's quench, last relaxed in r²SCAN+rVV10 by our DFT code.", "cubic_cell_side_angstrom": 11.113, "positions_angstrom": {"Ca": [[9.82, 6.48, 7.88], [10.47, 3.21, 5.58], [4.92, 4.77, 1.04], [2.97, 9.87, 8.78], [2.23, 3.91, 3.71], [5.18, 1.5, 1.83], [9.9, 11.02, 7.78]], "O": [[1.4, 1.52, 11.06], [0.53, 9.81, 6.13], [3.46, 2.02, 3.29], [10.64, 10.78, 0.26], [10.1, 0.79, 2.54], [2.11, 10.1, 0.06], [6.67, 9.51, 2.54], [0.84, 6.41, 2.48], [3.41, 1.36, 9.51], [4.54, 6.86, 6.04], [9.52, 5.94, 3.51], [7.88, 10.09, 9.01], [8.85, 1.89, 7.85], [4.35, 1.79, 6.24], [4.28, 11.04, 4.71], [0.13, 1.24, 6.36], [5.53, 2.8, 8.97], [9.92, 4.34, 7.41], [2.58, 0.13, 6.85], [9.52, 3.14, 1.32], [7.92, 7.83, 0.83], [8.66, 2.61, 3.67], [5.03, 0.2, 7.9], [0.74, 7.31, 7.03], [2.67, 5.45, 7.22], [0.77, 10.81, 9.05], [7.33, 9.13, 5.07], [7.62, 10.49, 0.49], [6.72, 8.14, 7.39], [3.83, 2.74, 0.58], [5.24, 5.15, 7.87], [3.36, 5.57, 2.56], [2.23, 3.79, 9.92], [4.31, 4.26, 5.5], [2.45, 8.24, 5.19], [6.27, 5.95, 11.0], [9.76, 3.32, 9.87], [0.24, 4.67, 0.3], [2.75, 8.14, 1.78], [0.62, 5.16, 4.84], [0.8, 9.86, 2.33], [6.05, 2.43, 4.25], [6.5, 3.29, 6.59], [3.29, 10.71, 2.34], [2.84, 7.76, 8.58], [5.84, 0.62, 10.29], [4.34, 9.49, 6.58], [8.07, 7.3, 9.46], [6.54, 3.32, 1.96], [9.34, 9.47, 2.21], [9.21, 8.7, 7.09], [7.08, 7.14, 3.43], [2.38, 6.06, 0.25], [7.3, 4.72, 4.2], [0.17, 2.96, 3.4], [4.87, 8.48, 4.14], [1.69, 0.35, 4.4], [7.7, 4.28, 8.68], [11.04, 7.74, 4.57], [0.91, 5.93, 9.14], [5.99, 9.03, 9.92], [8.92, 5.49, 0.07], [8.23, 6.7, 5.74]], "Si": [[7.91, 9.26, 1.51], [2.71, 2.39, 10.61], [7.18, 8.54, 8.86], [7.19, 3.3, 3.43], [6.43, 8.57, 3.83], [4.97, 1.32, 9.06], [7.93, 8.24, 6.28], [0.91, 0.02, 10.59], [4.04, 8.31, 5.53], [6.27, 3.92, 8.06], [2.33, 6.56, 1.83], [9.83, 4.15, 0.12], [0.91, 8.29, 5.72], [3.15, 0.53, 3.72], [4.19, 0.1, 6.38], [4.19, 5.44, 6.67], [2.25, 9.66, 1.64], [1.22, 0.18, 5.94], [9.99, 2.4, 2.68], [5.28, 2.91, 5.6], [1.9, 6.65, 8.02], [11.1, 6.26, 3.87], [6.81, 10.45, 10.22], [9.08, 3.35, 8.39], [10.51, 10.52, 1.87], [8.07, 6.12, 4.2], [1.44, 5.1, 10.45], [7.71, 6.55, 10.95]]}}, "density": {"method": "The volume that VASP's r²SCAN+rVV10 gave after the learned potential's quench.", "known_error": "It was 4% from the measured density (root mean square) in 45 oxide glasses and dense films.", "g_per_cm3": 2.51}, "thermal_conductivity": {"method": "Calculated by the harmonic theory of Allen and Feldman, in r²SCAN+rVV10 without spin, by our plane-wave PAW DFT code. That relaxed the cell's atoms again at its volume, to 0.003 eV/Å, and found its force constants by perturbation theory, at 500 eV and Γ. They were interpolated to 4×4×4 wavevectors, with the long-ranged forces of the Born charges. A mode's diffusivity sums its couplings to the others by the heat flux, and we gave that sum's delta function a Gaussian's standard deviation of 1.5 meV, which is four spacings of the lower half of the modes. The modes have Bose–Einstein statistics, and the structure is frozen at every temperature. Anharmonicity, the long free paths of sound waves, any electrons' heat and a film's interfaces are left out.", "known_error": "It usually reads low, and it failed its check on films. For about 55 bulk oxide glasses at room temperature, it gave a median 0.8 of the measured value, and 0.65 to 1.1 for eight in ten. About a quarter of those were measured as diffusivities, which we multiplied by our own heat capacities. For 19 oxide and nitride films the median was 0.8 too, but that range was 0.5 to 1.6, and it predicted the changes between one laboratory's films no better than assuming none. In–Zn and In–Ga–Zn oxides read 0.45 to 0.75, and no oxide of Hf or Zr could be checked. Other temperatures are nearly unchecked, and the cold values can be much lower still, as Si₃N₄'s was at 100 K.", "at_300_k_w_per_m_k": 0.856, "along_x_y_and_z_at_300_k_w_per_m_k": [0.707, 1.02, 0.841], "by_temperature_w_per_m_k": {"100 K": 0.448, "150 K": 0.607, "200 K": 0.716, "250 K": 0.796, "300 K": 0.856, "400 K": 0.941, "500 K": 0.995, "600 K": 1.03}}, "dielectric_response": {"method": "Perturbation theory in r²SCAN+rVV10 by our DFT code, on a shifted 2×2×2 mesh, with the ions' part from the harmonic modes at Γ. One soft mode can dominate that part in a cell.", "known_error": "These weren't themselves checked against measurements. In 356 oxide cells both constants were a median 2% above those of a method in VASP, whose static constant erred by about 25% against measured oxides. That one was 1.6 to 1.8 times too high for five of nine films with much La or Zr, and only 0.4 to 0.6 of the four highest measured constants, those of Nb₂O₅, SrTa₂O₆, LaLuO₃ and a bismuth borate.", "electronic_dielectric_constant": 2.38, "static_dielectric_constant": 5.84, "mean_born_charges_e": {"Ca": 2.35, "O": -1.66, "Si": 3.16}}, "run_times": ["r²SCAN+rVV10 relaxation, perturbation theory with a field and Allen–Feldman sums in our DFT code (98 atoms): 405 s on 16 vCPUs (AMD EPYC)."]}